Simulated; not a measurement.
{"formula": "WMoO6", "space_group": "Amm2", "property": "band gap", "method": {"name": "HSE06, without phonons or spin–orbit coupling, but for the values that name the coupling", "program": "dft", "known_error": "In our tests on 25 oxides of early transition metals to which it gave 2 to 4 eV, HSE06 missed the measured gap, mostly an edge of absorption, by 0.4 eV on average, and was usually too wide."}, "notes": ["The change that spin–orbit coupling makes to the gap is from HSE06 made self-consistent with it.", "Coordinates of k are in the reciprocal axes of the conventional cell."], "values": {"band_gap_eV": 2.74, "gap_type": "indirect", "valence_top_at": "zone-boundary point k = (0, 0, 1)", "conduction_bottom_at": "Γ", "least_direct_gap_eV": 2.81, "least_direct_gap_at": "zone-boundary point k = (0, 0.5, 0.5)", "band_gap_with_spin_orbit_eV": 2.67, "least_direct_gap_with_spin_orbit_eV": 2.8}, "structure": {"cell": {"a": 7.364, "b": 5.512, "c": 5.559}, "sites": [["W", "2a", 0, 0, 0], ["Mo", "2b", 0.5, 0, 0.1482], ["O", "4c", 0.2509, 0, 0.0694], ["O", "4d", 0, 0.2455, 0.7965], ["O", "4e", 0.5, 0.2444, 0.3425]], "relaxed_in": "r²SCAN", "starting_structure": "a calculated one from the Materials Project"}, "ground_state": {"method": "r²SCAN", "program": "dft", "energy_above_hull_meV_per_atom": 7, "band_gap_eV": 1.85, "band_gap_with_spin_orbit_eV": 1.78, "magnetic_order": "none"}, "run_times": {"this_property": ["HSE06 single point with band energies, 2 runs (8 atoms, bands at 2 k-points): 13 s (45 k-points) and 16 s (72 k-points) on 16 vCPUs (AMD EPYC).", "HSE06+SOC single point with band energies (8 atoms, 45 k-points, bands at 2 k-points): 64 s on 16 vCPUs (Intel Xeon).", "Together these used 25 vCPU-minutes."]}}